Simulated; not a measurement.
{"what": "Modifying a surface, as before an etch: added S, on bare Ge(100), with buckled dimers (p(2×2))", "coverage": "12 S atoms in the cell, which is 9.4 per nm², or 3/2 for each (1×1) cell of the unreconstructed face", "series": "The coverage changes, through 1, 2, 4, 8, 12 and 16 in the cell.", "method": "Plane-wave PAW DFT in our DFT code, with a smooth cutoff centred on 570 eV, a Γ-centred 3×3 mesh, a dipole correction, and Gaussian smearing of 0.02 eV, extrapolated to zero. Slabs and gases were relaxed in r²SCAN+rVV10. RPBE, rev-vdW-DF2 and HSE06 are single points on the r²SCAN+rVV10 structures and lattice, and of those only rev-vdW-DF2 has dispersion. The cell keeps the untreated lattice, so a modified layer can be strained. Energies have no zero-point, thermal or spin–orbit terms, and none is a barrier. Each slab's energy had a search for lower electronic states, spin-polarised ones included (a lighter one in HSE06). Each gas is the lowest of a few shapes, in each functional's own lowest spin, which needn't be the measured ground state.", "starting_surface": "Ge₅₆H₁₆, over 128.0 Å². The slab was cut from the bulk crystal, with 7 atomic layers and an H-capped back. The lowest 2 layers and their H are held. The p(2×2) buckling stands in for the real face's closely related c(4×2).", "search": "Basin hopping with short anneals, on the learned potentials PET-MAD-XS and PET-MAD-S (1.6), which have no spin, tried 12,452 structures, with the added atoms on the surface, in its bonds and beneath it. From the lowest, 400 more were tried on another learned potential. The lowest structures on like materials, at a neighbouring coverage (after a further search) and with other added elements were also tried here, first on a learned potential. The surface's own atoms could move, but none was added or lost. A structure didn't count if a molecule had come off, if two like added atoms had bonded, if one lay among the held atoms, or if it stood over 6 Å above the starting top. DFT calculated 20 of them and relaxed 9, with PET-MAD-S choosing the optimiser's steps. The lowest in this cell needn't be the real surface's form, nor one that it can reach.", "known_errors": "This kind's check against measurements passed for structures, and missed for energies and levels. In r²SCAN+rVV10, 25 bond lengths of adatoms on metals, Si and Ge were off by a mean 1.3% (0.03 Å), and the commonest site was right in all 30 layers, though for I on Ni(100) the lowest structure was a rebuilt one, and not the measured overlayer. It overbound H, O, Cl and I on metals by a mean 12% of the bond to the free atom (0.41 eV in 14 cases, against a mark of 8%), and by 28% in the four with a halogen. On those 14, rev-vdW-DF2 erred by 12% and RPBE by 5%. They take the lowest calculated coverage, which can be below the measured one. In r²SCAN+rVV10, eight changes of a work function, ionisation energy or electron affinity were off by a mean 38% (0.51 eV, against a mark of 25%), and 11 of 12 measured signs were right. The largest error was 87% (2.6 eV), for O on diamond, where the search found a rebuilt layer that the real surface needn't have. No binding energy was checked on a semiconductor. Against nine measured enthalpies of reactions among main-group gases, the bare electronic energies were off by a mean 2% (0.16 eV) in r²SCAN+rVV10, 8% in RPBE, 5% in rev-vdW-DF2 and 2% in HSE06. Against four of tungsten's fluorides, which also lack spin–orbit coupling, r²SCAN+rVV10 overbound by a mean 7% (0.9 eV). Removal energies haven't been checked against measurements, and aren't etch rates. They can jump by several eV between coverages, with how well the hole heals. Of about 1,600 whose remaining atoms another calculation also reached, a fifth were over 10% lower with the rest in its lowest known form. RPBE's removal energies can be far below the others'. In one test each on Si, TiN and HfO₂, relaxing the slabs in RPBE at its own volume raised them by 1, 5 and 19% (up to 0.65 eV), which closed under a fifth of that difference. A second search, twice as hard and from another seed, ended over 0.05 eV a cell above or below the first in 3 of 78 plain overlayers, and in 33 of 76 rebuilt layers. Those 33 differed by a median 3% of the mean reaction energy (0.04 eV), and four by over 10%. On the same structures and one k-point, VASP differed from our DFT code by a mean 0.7% in both 173 reaction energies (0.01 eV) and 100 removal energies (0.03 eV). Lower structures can still have been missed. A rebuilt layer's shift of levels depends on the structure that its search ended in, which all the methods share. In 76 such layers a second search moved it by a mean 22% (0.24 eV) in r²SCAN+rVV10, and by up to 2 eV, with a change of sign. It moved 78 plain overlayers' shifts by a mean 4%, and seven of those by 0.05 to 0.5 eV.", "lowest_structure_in_r²SCAN+rVV10": "Back bonds broken in the cell: 9. Added atoms that lie beneath a neighbour: 1. Atoms other than H, N, O, S and halogens that lie over 1.2 Å from the starting places that they best match: 3 Ge (up to 3.3 Å; 2 lifted by over 1.5 Å, and at most 2.1). New bonds among the surface's own atoms: 1 Ge–Ge.", "reaction_energies_eV (negative is downhill)": [{"reaction": "1/2 S₂(g) → S(surface)", "mean_from_the_starting_surface": {"r²SCAN+rVV10": -1.7, "RPBE": -1.19, "rev-vdW-DF2": -1.56, "HSE06": -1.52}, "methods_on_its_sign": "they agree", "mean_from_8_to_12_in_the_cell": {"r²SCAN+rVV10": -1.38, "RPBE": -0.83, "rev-vdW-DF2": -1.25, "HSE06": -1.21}}, {"reaction": "S(g) → S(surface)", "mean_from_the_starting_surface": {"r²SCAN+rVV10": -4.12, "RPBE": -3.53, "rev-vdW-DF2": -4.02, "HSE06": -3.85}, "methods_on_its_sign": "they agree"}, {"reaction": "H₂S(g) → S(surface) + H₂(g)", "mean_from_the_starting_surface": {"r²SCAN+rVV10": -0.88, "RPBE": -0.42, "rev-vdW-DF2": -0.79, "HSE06": -0.58}, "methods_on_its_sign": "they agree"}], "taking_off_an_atom": {"about": "The energy to take one atom of the surface into the gas, alone or with ligands from within 5 Å. PET-MAD-S ranked up to 12 unlike atoms that have enough within that reach, mostly with only their own and the nearest others, and DFT relaxed what the easiest of those left behind. That had no further search, so each value is an upper bound on its reaction's energy in this cell. A lone atom was taken from a modified site. Bonds and moves are net changes, since a like atom can drop into the hole. Only these products were tried.", "from_this_surface": [{"leaves_as": "Ge(g)", "its_unpaired_electrons_in_r²SCAN+rVV10": 2, "energy_eV": {"r²SCAN+rVV10": 5.15, "RPBE": 4.24, "rev-vdW-DF2": 4.69, "HSE06": 4.87}, "methods_on_the_sign": "they agree", "bonds_cut": {"Ge–Ge": 2, "Ge–S": 2}, "net_bonds_gained_by_the_rest": {"Ge–S": 2}, "atoms_tried": 12, "largest_move_of_the_rest_Å": 1.23}, {"leaves_as": "GeS(g)", "its_unpaired_electrons_in_r²SCAN+rVV10": 0, "energy_eV": {"r²SCAN+rVV10": 3.02, "RPBE": 1.75, "rev-vdW-DF2": 2.45, "HSE06": 2.63}, "methods_on_the_sign": "they agree", "bonds_cut": {"Ge–Ge": 2, "Ge–S": 2}, "net_bonds_gained_by_the_rest": {"Ge–S": 1}, "its_ligands": "It had 1 of its 1 ligand already.", "atoms_tried": 12, "largest_move_of_the_rest_Å": 1.51}], "from_the_starting_surface": [{"leaves_as": "Ge(g)", "its_unpaired_electrons_in_r²SCAN+rVV10": 2, "energy_eV": {"r²SCAN+rVV10": 5.17, "RPBE": 4.04, "rev-vdW-DF2": 4.58, "HSE06": 4.93}, "methods_on_the_sign": "they agree", "bonds_cut": {"Ge–Ge": 3}, "atoms_tried": 4, "largest_move_of_the_rest_Å": 0.74}]}, "the_modified_layer": {"about": "All in r²SCAN+rVV10, as means over each group. For the surface's own atoms, two numbers are the values before and after the modification. Bonds are judged by distance. A back bond joins two of the starting surface's atoms, other than H and terminal groups, and counts as broken once it's 25% longer or another atom has gone into it. ICOHP (more negative for a stronger covalent bond, and not a bond energy) and the bond order ICOBI come from our DFT code's own, still provisional projection, and compare only between bonds of the same elements. Bader's charges are left out where their basins are in doubt. Löwdin's depend on the projection, and show only trends.", "added_atoms": [{"atoms": "11 S, bonded to 2 Ge", "height_over_those_Å": 1.17, "Bader_charge_e": -0.72, "Löwdin_charge_e": -0.21, "S–Ge": {"length_Å": 2.243, "range_Å": [2.18, 2.34], "ICOHP_eV": -5.94, "ICOBI": 0.92}}, {"atoms": "1 S, bonded to 3 Ge, with at least one of those over 0.6 Å above it", "height_over_those_Å": -0.25, "Bader_charge_e": -0.83, "Löwdin_charge_e": -0.15, "S–Ge": {"length_Å": 2.34, "range_Å": [2.29, 2.45], "ICOHP_eV": -4.54, "ICOBI": 0.68}}], "lowest_and_highest_added_atom_over_the_starting_top_Å": [-0.93, 2.49], "mean_distance_to_the_nearest_like_added_atom_Å": {"S": 3.39}, "the_surface's_atoms": [{"atoms": "5 Ge, bonded to 1 S of the added atoms", "rise_Å": -0.07, "Bader_charge_e": [-0.06, 0.33], "change_of_Löwdin_charge_e": 0.15, "back_bonds_an_atom": {"before": 4.0, "kept": 3.0, "broken": 1.0, "new": {"Ge": 0.2}}, "kept_back_bonds": {"to": "Ge", "length_Å": [2.495, 2.465], "ICOHP_eV": [-4.76, -5.01], "ICOBI": [0.838, 0.82]}}, {"atoms": "5 Ge, bonded to 2 S of the added atoms", "rise_Å": 0.1, "Bader_charge_e": [0.07, 0.73], "change_of_Löwdin_charge_e": 0.35, "back_bonds_an_atom": {"before": 3.0, "kept": 2.0, "broken": 1.0}, "kept_back_bonds": {"to": "Ge", "length_Å": [2.493, 2.464], "ICOHP_eV": [-4.88, -4.99], "ICOBI": [0.881, 0.803]}}, {"atoms": "1 Ge, bonded to 3 S of the added atoms", "rise_Å": 0.34, "Bader_charge_e": [0.1, 1.07], "change_of_Löwdin_charge_e": 0.61, "back_bonds_an_atom": {"before": 3.0, "kept": 1.0, "broken": 2.0}, "kept_back_bonds": {"to": "Ge", "length_Å": [2.53, 2.47], "ICOHP_eV": [-4.54, -4.9], "ICOBI": [0.846, 0.775]}}, {"atoms": "1 lifted Ge, bonded to 3 S of the added atoms", "rise_Å": 1.94, "Bader_charge_e": [0.03, 0.92], "change_of_Löwdin_charge_e": 0.17, "back_bonds_an_atom": {"before": 3.0, "kept": 0.0, "broken": 3.0, "new": {"Ge": 1.0}}}, {"atoms": "1 lifted Ge, bonded to 4 S of the added atoms", "rise_Å": 2.1, "Bader_charge_e": [0.03, 1.4], "change_of_Löwdin_charge_e": 0.45, "back_bonds_an_atom": {"before": 3.0, "kept": 0.0, "broken": 3.0}}], "broken_back_bonds_in_the_cell": 9}, "levels_eV": {"about": "The edges are the highest filled and lowest empty levels on the mesh, from the vacuum over the top face. The whole slab's are often states of its untreated back, so the upper half's take only levels with a third or more of their weight above about the starting slab's middle, and can jump by 1 eV or more as a level crosses that share. They are a thin slab's, which may be surface states, and aren't the bulk's ionisation energy or electron affinity.", "edges": {"r²SCAN+rVV10": {"before": {"whole_slab": [-4.97, -4.65], "upper_half": [-4.97, -4.65]}, "after": {"whole_slab": [-6.12, -5.2], "upper_half": [-6.12, -5.2]}}, "HSE06": {"before": {"whole_slab": [-5.07, -4.41], "upper_half": [-5.07, -4.41]}, "after": {"whole_slab": [-6.35, -5.05], "upper_half": [-6.35, -5.05]}}}, "rise_of_the_vacuum_level_over_the_held_atoms'_potential": {"r²SCAN+rVV10": 1.29, "RPBE": 1.3, "rev-vdW-DF2": 1.31, "HSE06": 1.42}}, "other_structures": {"others_that_r²SCAN+rVV10_relaxed_to_within_0.01_to_0.2_eV_a_cell": 0}, "structure": {"about": "Relaxed in r²SCAN+rVV10, in Cartesian Å, and without its 48 deepest atoms.", "cell": [[11.313, 0.0, 0.0], [0.0, 11.313, 0.0], [0.0, 0.0, 29.0]], "added": ["S 10.82 5.99 14.17", "S 7.56 6.91 13.74", "S 7.94 3.53 13.41", "S 2.07 3.54 13.36", "S 2.96 7.03 13.03", "S 6.49 10.04 12.94", "S 10.11 1.06 12.71", "S 1.34 10.10 12.67", "S 4.43 1.43 12.66", "S 9.71 8.59 11.69", "S 5.67 5.53 11.23", "S 0.64 5.32 10.75"], "others": ["Ge 1.26 5.56 12.94", "Ge 9.03 5.44 12.77", "Ge 7.54 8.28 12.02", "Ge 8.71 2.46 11.65", "Ge 2.45 8.58 11.48", "Ge 3.08 2.80 11.48", "Ge 5.52 11.30 11.35", "Ge 0.16 0.07 11.24", "Ge 9.74 4.37 10.34", "Ge 7.10 1.36 10.09", "Ge 4.08 9.84 10.04", "Ge 6.79 7.05 10.01", "Ge 1.51 1.60 9.97", "Ge 4.30 4.32 9.96", "Ge 10.05 9.93 9.93", "Ge 1.45 7.20 9.73", "Ge 8.45 5.74 8.72", "Ge 11.21 2.96 8.70", "Ge 5.70 2.81 8.63", "Ge 8.46 11.28 8.63", "Ge 2.79 0.03 8.59", "Ge 5.52 8.51 8.56", "Ge 2.90 5.69 8.47", "Ge 11.26 8.52 8.39"]}, "beyond_DFT": {"method": "The RPA is exact exchange and the random-phase approximation's correlation on PBEsol's orbitals, in our DFT code, as single points without spin on the r²SCAN+rVV10 structures, and rSE adds renormalised single excitations. The slabs have one shifted k-point, or 2×2 where that needed a large correction, and 10 Å or more of vacuum, and the response a cutoff of 200 eV, with our DFT code's own corrections for the mesh and that cutoff. A 2×2 mesh moved three such energies by at most 2%, and six with large corrections by 1 to 22% (about 0.02 eV at most). 400 eV moved three on Si(100) by about 1%. These values haven't been checked against measurements.", "k_mesh": "1×1", "reaction": "H₂S(g) → S(surface) + H₂(g)", "mean_from_the_starting_surface_eV": {"RPA": -0.81, "RPA+rSE": -0.98}}, "second_code": {"method": "r²SCAN+rVV10 single points on the same structures, in our DFT code and in VASP (600 eV), in eV. Both use one k-point, so they compare the codes and aren't converged values.", "1/2 S₂(g) → S(surface)": {"our DFT code": -1.67, "VASP": -1.66}, "taking off GeS(g)": {"our DFT code": 3.0, "VASP": 3.02}}, "run_times": ["r²SCAN+rVV10 relaxation of the starting surface in our DFT code, with other functionals' single points (72 atoms): 644 s on 16 vCPUs (AMD EPYC).", "r²SCAN+rVV10 relaxations of a gas in our DFT code, with other functionals' single points, 6 runs (1 to 3 atoms): 29 to 671 s each on 8 vCPUs (AMD EPYC, Intel Xeon).", "relaxations with the treatment undone, on the learned potential PET-MAD-S (1.6): 34 s on 16 vCPUs (AMD EPYC 9755).", "r²SCAN+rVV10 relaxations of the surfaces that products leave behind, in our DFT code, with other functionals' single points, 2 runs (71 to 82 atoms): 2,861 to 4,454 s each on 16 vCPUs (AMD EPYC, Intel Xeon).", "HSE06 single points in our DFT code, from r²SCAN+rVV10's states (71 atoms): 132 s on one H200.", "basin hopping on the learned potentials PET-MAD-XS and PET-MAD-S (1.6), 5 runs (84 atoms): 1,061 to 2,170 s each on 16 vCPUs (AMD EPYC, Intel Xeon).", "relaxations with a learned potential, and not DFT, 6 runs (84 atoms): 1 to 19 s each on one shared H100.", "r²SCAN+rVV10 relaxations of a coverage's candidates in our DFT code, with other functionals' single points (84 atoms): 4,709 s on 16 vCPUs (Intel Xeon).", "HSE06 single points in our DFT code, from r²SCAN+rVV10's states (84 atoms): 4,888 s on 32 vCPUs (Intel Xeon).", "single point with r²SCAN+rVV10 in our DFT code, 3 runs (72 to 84 atoms): 97 to 125 s each on 16 vCPUs (AMD EPYC, Intel Xeon).", "the RPA on PBEsol's orbitals, in our DFT code, 4 runs (2 to 84 atoms): 11 to 67 s each on one H100."]}